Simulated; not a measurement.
{"formula": "V12CoGa3", "space_group": "Pmmm", "property": "magnetic ground state among collinear orders", "method": {"name": "r²SCAN", "program": "dft", "known_error": "On metals of V to Ni other than oxides and halides in our tests, it told rightly whether a magnet has a net moment or is an antiferromagnet in 82 of 96, made strong magnets' net moments 14% too large on average, and gave moments to 13 of 22 that have no magnetic order. Its competing phases and elements may have used any of our builds. Put on one zero, their energies agreed within 0.13 meV per atom in nine of ten, but about one magnetic run in fifty ended in another state."}, "notes": ["The moments are spins alone, and a site's is that within a sphere whose radius is about 0.4 of its atom's shortest bond.", "A label such as V1 counts that element's sites, in the structure's order.", "r²SCAN puts the magnetic metals Cr, Fe and Co too low in energy beside many of their compounds, so one that has been made can seem unstable, most of all where that element is among its competing phases.", "Plain r²SCAN's moments in the antiferromagnetic metals that we tested were about right where the measured ones are large, but 1 to 2 μB too high where those are about 2 μB or less. Plain r²SCAN also gives moments, small or large, to many metals that have no magnetic order."], "caution": "Some of these results are doubtful; see the notes after them.", "structure": {"cell": {"a": 4.703, "b": 4.726, "c": 9.467}, "sites": [["V", "2i", 0.2563, 0, 0], ["V", "2j", 0.2471, 0, 0.5], ["V", "2r", 0, 0.5, 0.1153], ["V", "2r", 0, 0.5, 0.3674], ["V", "4v", 0.5, 0.2573, 0.2434], ["Co", "1f", 0.5, 0.5, 0], ["Ga", "1h", 0.5, 0.5, 0.5], ["Ga", "2q", 0, 0, 0.2496]], "relaxed_in": "r²SCAN", "starting_structure": "a calculated one from the Alexandria database"}, "values": {"magnetic_order": "antiferromagnetic", "kind_of_order_is_decided_in_this_method": true, "net_moment_μB_per_formula_unit": 0.0, "site_moments_μB": {"V1": [0.53, -0.53], "V2": [0.61, -0.61]}, "list_of_orders": [{"order": "the ground state's order (spins opposed in all of the V1–V1 pairs at 2.29 Å)", "energy_meV_per_magnetic_atom": -4.7}, {"order": "no moments", "energy_meV_per_magnetic_atom": 0}]}, "ground_state": {"method": "r²SCAN", "program": "dft", "energy_above_hull_meV_per_atom": 36}, "notes_on_the_results": {"notes": ["By their coarse meshes of k-points, the list's energies can be several meV off.", "Spins are opposed in all of the V1–V1 pairs at 2.29 Å and in all of the V2–V2 pairs at 2.32 Å. The spins form alternating (101) layers, 2.1 Å apart. DFT often gives a metal weak moments that the real one lacks, so this one's may not be real.", "This is the lowest state found from 14 collinear starts. The list's distances and energies, per magnetic atom, are from rougher runs with fewer k-points, on the structure relaxed from parallel spins. With the two compared states relaxed and with the full k-points, this state lies 5.0 meV per magnetic atom below the state without moments. The atoms that count as magnetic here are 1/3 of the V."]}}